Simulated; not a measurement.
{"formula": "SrCoC", "space_group": "P2_1/c", "property": "plasma frequency and Fermi velocity", "method": {"name": "r²SCAN", "program": "Our DFT code and BoltzTraP2 26.3.1", "known_error": "In our tests on 28 metals, its plasma frequencies missed the measured ones by 13% in the median and were mostly too high, most of all in the magnets Fe and FeSn, at 1.7 and 2.6 times the measured."}, "notes": ["BoltzTraP2 interpolated the bands from 13472 irreducible k-points. The sums over the Fermi surface are at 300 K, without spin–orbit coupling. The plasma frequency is Drude's, unscreened. All electrons are taken to have one mean free path λ, which isn't calculated. Correlations that make electrons heavier are left out.", "The remaining notes are on the crystal's structure and ground state.", "r²SCAN puts the magnetic metals Cr, Fe and Co too low in energy beside many of their compounds, so one that has been made can seem unstable, most of all where that element is among its competing phases."], "caution": "Some of these results are doubtful; see the notes after them.", "values": {"plasma_frequency_eV": 1.31, "rms_fermi_velocity_1e5_m_per_s": 2.98, "resistivity_times_mean_free_path_1e-16_ohm_m2": 92.6, "lowest_plasma_frequency_eV": 0.67, "highest_plasma_frequency_eV": 1.58, "resistivity_times_mean_free_path_along_best_axis_1e-16_ohm_m2": 65.4, "resistivity_times_mean_free_path_along_worst_axis_1e-16_ohm_m2": 249}, "structure": {"cell": {"a": 5.586, "b": 6.264, "c": 6.372, "beta": 120.6}, "sites": [["Sr", "4e", 0.1492, 0.0428, 0.3334], ["Co", "4e", 0.4625, 0.6272, 0.613], ["C", "4e", 0.4542, 0.6635, 0.3158]], "relaxed_in": "r²SCAN", "starting_structure": "a calculated one from the Alexandria database"}, "ground_state": {"method": "r²SCAN", "program": "our DFT code", "energy_above_hull_meV_per_atom": 97, "magnetic_order": "none"}, "repeats": [{"of": "a sum over the Fermi surface", "report": ["Fermi surface at 300 K, on the structure that our DFT code relaxed, by BoltzTraP2 on VASP's bands in r²SCAN without spin–orbit coupling.", "The plasma frequency is 1.58 eV along b, 1.47 at 9° from c and 0.67 at 9° from the normal to the bc plane, with a root mean square of 1.31. The root-mean-square velocity is 2.98 × 10⁵ m/s. On its own k-mesh and at 300 K, this sum has 0.12 states per eV and atom at the Fermi level.", "With one mean free path for all electrons, the resistivity times that path is 65.6 × 10⁻¹⁶ Ω m² along b, 76.6 at 12° from c and 249 at 12° from the normal to the bc plane, with a harmonic mean of 92.8.", "Each run chooses its own uniform k-mesh, which here has 52,080 points, so part of any difference from another run may be the mesh's."], "run_times": {"this_calculation": ["BoltzTraP2, band interpolation and Boltzmann transport, 4 runs (12 atoms, 4 bands): from 2 s (126 irreducible k-points) to 24 s (2,256 irreducible k-points) on 4 vCPUs, summing to 35 s.", "BoltzTraP2, band interpolation and Boltzmann transport, 2 runs (12 atoms, 4 bands): 88 s (6,333 irreducible k-points) and 10 min (13,472 irreducible k-points) on 32 vCPUs."]}}], "notes_on_the_results": {"notes": ["The plasma frequency is 1.58 eV along b, 1.47 at 9° from c and 0.67 at 9° from the normal to the bc plane, with a root mean square of 1.31. On their own k-mesh, these sums have 0.12 states per eV and atom at the Fermi level.", "The resistivity times λ is 65.4 × 10⁻¹⁶ Ω m² along b, 76.4 at 12° from c and 249 at 12° from the normal to the bc plane, with a harmonic mean of 92.6.", "In this method it has few carriers, whose number rests on a slight overlap of the bands, so these figures are only rough."]}, "run_times": {"this_property": ["Our DFT code, r²SCAN single point with band energies, 24 runs (12 atoms, 252 k-points): from 12 s (bands at 126 k-points) to 50 s (bands at 1,497 k-points) on 16 vCPUs (AMD EPYC), summing to 12 min.", "BoltzTraP2, band interpolation and Boltzmann transport, 4 runs (12 atoms, 4 bands): from 4 s (126 irreducible k-points) to 31 s (2,256 irreducible k-points) on 4 vCPUs (Intel Xeon), summing to 46 s.", "BoltzTraP2, band interpolation and Boltzmann transport, 2 runs (12 atoms, 4 bands): 92 s (6,333 irreducible k-points) and 8.4 min (13,472 irreducible k-points) on 32 vCPUs (Intel Xeon).", "Together these used 8.6 vCPU-hours."]}}